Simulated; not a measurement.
{"formula": "SrMg3SiN4", "space_group": "I4_1/a", "property": "vacancy", "of": {"defect": "Si vacancy", "charge": 0}, "method": {"name": "r²SCAN supercell, relaxed in a fixed cell", "program": "dft", "known_error": "In 25 pure metals the vacancy's energy was 0.3 eV from the measured one on average and up to 1.1 eV off, and five vacancies other than O's in compounds with a gap were 0.2 to 1.1 eV too low; no alloy or metallic compound was checked, and of magnetic compounds only two oxides, whose O vacancies were 0.3 and 0.9 eV too high."}, "notes": ["Only the neutral defect was calculated, though in a crystal with a gap a charged one may cost less.", "The remaining notes are on the crystal's structure and ground state.", "The gap in r²SCAN is typically 20 to 30% too narrow, by our tests."], "structure": {"origin_choice": 2, "cell": {"a": 11.519, "c": 13.543}, "sites": [["Sr", "16f", 0.2393, 0.0113, 0.3248], ["Mg", "16f", 0.0032, 0.3898, 0.8204], ["Mg", "16f", 0.0213, 0.4104, 0.5604], ["Mg", "16f", 0.0264, 0.4044, 0.0621], ["Si", "16f", 0.0358, 0.427, 0.3064], ["N", "16f", 0.0436, 0.096, 0.4171], ["N", "16f", 0.0531, 0.0767, 0.2001], ["N", "16f", 0.0804, 0.0749, 0.6856], ["N", "16f", 0.0934, 0.086, 0.9485]], "relaxed_in": "r²SCAN", "starting_structure": "a measured one from the Crystallography Open Database"}, "values": {"formation_energy_with_its_atom_put_in_its_element_eV": null, "element_as": null, "change_of_net_moment_muB": null}, "ground_state": {"method": "r²SCAN", "program": "dft", "energy_above_hull_meV_per_atom": 0, "magnetic_order": "none"}, "notes_on_the_results": {"notes": ["Its energy isn't settled. One Mg lies 6.6 Å away, about as far as the supercell reaches, yet its bond to one N, which is 6.9 Å from the defect, goes from 2.25 to 2.57 Å. So the distortion may be that of the defect and its copies together, and a lone one's may differ. In a supercell of 72 atoms that repeats every 10.6 Å, the calculation gave 9.44 eV for the vacancy, against Si (space group Fd-3m). The cell's net moment changed by 2.00 μB. A lone vacancy's energy in this crystal may be very different, so nothing here counts as a value. A learned potential (PET-OMat) gave DFT its first guess. Ten further starting structures for DFT had a new bond or two between the vacancy's anions, or one anion moved into the empty site. Those gave no clearly lower form."]}, "run_times": {"this_property": ["The learned potential PET-OMat, relaxations of a supercell with a vacancy (71 atoms, 1 defect position): 73 s on 16 vCPUs (AMD EPYC).", "r²SCAN relaxation in a fixed cell, 22 runs (2×2×2 k-mesh): from 22 s (72 atoms, 6 steps) to 3.0 min (71 atoms, spin-polarised, 13 steps) on 16 vCPUs, summing to 29 min.", "r²SCAN single point, 28 runs (71 atoms, spin-polarised): from 14 s to 72 s (both of those: 2×2×2 k-mesh) on 16 vCPUs, summing to 21 min.", "r²SCAN single point, 2 runs (72 atoms): 19 s (2×2×2 k-mesh) and 28 s (16 k-points) on 4 vCPUs.", "Together these used 14 vCPU-hours.", "Its runs, timed or not, include those on the perfect crystal, but not any shared ones behind its element's energy."]}}